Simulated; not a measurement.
{"formula": "TiP2", "space_group": "I4/mcm", "property": "orbital make-up of the electronic states", "method": {"name": "r²SCAN, with Löwdin's projections of the states", "program": "our DFT code", "known_error": "In our tests on 61 crystals, our DFT code and VASP agreed within 0.05 eV on a centre and 1 point on a share nine times in ten, but another choice of orbitals often changes a share by 10 to 60% of itself, and typically moves a centre by 0.1 eV, or by 0.3 for an early metal's d and 0.7 for a metal's p."}, "notes": ["Our DFT code projects the states on free atoms' orbitals, made orthogonal by Löwdin's method, and our own script averages over energy, so counts and shares are approximate.", "A shell's centre is the mean energy of the middle 80% of its filled states, over all its element's atoms, and its marks are the means around their 10% and 90% points. Its count includes its share of the bonds, so a formally empty shell has one too.", "Energies are from the Fermi level, and states are counted down to −17 eV. A shell may have gaps between its marks, so its centre is a mean and needn't be a level. Weight in a distant band can pull a mark far out, and the centre too.", "Densities of states are of both spins, and are converged to about 5%, except beside narrow peaks and in dips. Those at the Fermi level are averaged over about 0.1 eV, so beside a steep edge they take in its tail.", "The rest of the states lies in shells that aren't named, such as most elements' outer s, or in no orbital, as between the atoms. Most metals' empty p shells aren't projected on, so their neighbours' counts and shares take in part of that weight."], "caution": "The crystal's structure or ground state is in some doubt; see the notes after the results.", "structure": {"cell": {"a": 5.416, "c": 6.174}, "sites": [["Ti", "4a", 0, 0, 0.25], ["P", "8h", 0.1412, 0.6412, 0]], "relaxed_in": "r²SCAN", "starting_structure": "a guess, made by putting other elements into another crystal's structure, and relaxing or resizing it with learned potentials"}, "values": {"filled_shells": {"Ti 3d": {"electrons_per_atom": 2.9, "centre_eV": -2.46, "lower_mark_eV": -6.9, "upper_mark_eV": -0.8}, "P 3p": {"electrons_per_atom": 3.6, "centre_eV": -3.72, "lower_mark_eV": -8.5, "upper_mark_eV": -1.2}}, "states_at_the_fermi_level_per_eV_per_atom": 0.16, "mean_states_per_eV_per_atom_in_ranges_from_the_fermi_level": {"−1.5 to 0 eV": 0.48, "−0.3 to 0 eV": 0.15, "0 to 0.3 eV": 0.18, "0 to 1.5 eV": 0.51}, "shares_at_the_fermi_level_percent": {"Ti 3d": 64, "P 3p": 31, "the rest": 6}, "states_at_the_fermi_level_per_eV_per_atom_of_its_element": {"Ti 3d": 0.31, "P 3p": 0.075}}, "ground_state": {"method": "r²SCAN", "program": "our DFT code", "energy_above_hull_meV_per_atom": 37, "magnetic_order": "none"}, "notes_on_the_results": {"notes": ["Within 1.5 eV of the Fermi level the density of states, per eV and atom and averaged over about 0.1 eV, is highest (1.19) at +1.25 eV. Within 1.5 eV of the Fermi level it is lowest (0.15) at −0.20 eV.", "The remaining notes are on the crystal's structure and ground state.", "The crystal lies 37 meV per atom above another structure of this formula, one from the Materials Project in space group Pnma."]}, "run_times": {"this_property": ["Our DFT code, r²SCAN single point with density of states (6 atoms, 9×9×9 k-mesh, 17×17×17 k-mesh for the density of states): 6 s on 16 vCPUs (AMD EPYC)."]}}